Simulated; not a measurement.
{"formula": "Y2CuAg3", "space_group": "P4mm", "property": "plasma frequency and Fermi velocity", "method": {"name": "r²SCAN", "program": "The DFT code and BoltzTraP2 26.3.1", "known_error": "In our tests on 28 metals, its plasma frequencies missed the measured ones by 13% in the median and were mostly too high, most of all in the magnets Fe and FeSn, at 1.7 and 2.6 times the measured."}, "notes": ["BoltzTraP2 interpolated the bands from 165 irreducible k-points. The sums over the Fermi surface are at 300 K, without spin–orbit coupling. The plasma frequency is Drude's, unscreened. All electrons are taken to have one mean free path λ, which isn't calculated. Correlations that make electrons heavier are left out."], "structure": {"cell": {"a": 3.652, "c": 9.149}, "sites": [["Y", "1a", 0, 0, 0], ["Y", "1b", 0.5, 0.5, 0.485], ["Cu", "1a", 0, 0, 0.3247], ["Ag", "1a", 0, 0, 0.663], ["Ag", "1b", 0.5, 0.5, 0.1714], ["Ag", "1b", 0.5, 0.5, 0.8208]], "relaxed_in": "r²SCAN", "starting_structure": "a calculated one from the Open Quantum Materials Database"}, "values": {"plasma_frequency_eV": 4.22, "rms_fermi_velocity_1e5_m_per_s": 6.04, "resistivity_times_mean_free_path_1e-16_ohm_m2": 17.8, "lowest_plasma_frequency_eV": 3.47, "highest_plasma_frequency_eV": 4.55, "resistivity_times_mean_free_path_along_best_axis_1e-16_ohm_m2": 15.4, "resistivity_times_mean_free_path_along_worst_axis_1e-16_ohm_m2": 26.0}, "ground_state": {"method": "r²SCAN", "program": "dft", "energy_above_hull_meV_per_atom": 44, "magnetic_order": "none"}, "notes_on_the_results": {"notes": ["The plasma frequency is 4.55 eV in the ab plane and 3.47 along c, with a root mean square of 4.22. On their own k-mesh, these sums have 0.38 states per eV and atom at the Fermi level.", "The resistivity times λ is 15.4 × 10⁻¹⁶ Ω m² in the ab plane and 26.0 along c, with a harmonic mean of 17.8."]}, "run_times": {"this_property": ["r²SCAN single point with band energies, 2 runs (6 atoms, 384 k-points): 16 s (bands at 72 k-points) and 20 s (bands at 165 k-points) on 4 vCPUs (AMD EPYC).", "r²SCAN single point with band energies (6 atoms, 384 k-points, bands at 320 k-points): 13 s on 16 vCPUs (AMD EPYC).", "BoltzTraP2, band interpolation and Boltzmann transport, 2 runs (6 atoms, 3 bands): 4 s (72 irreducible k-points) and 5 s (165 irreducible k-points) on 4 vCPUs (AMD EPYC).", "Together these used 6.5 vCPU-minutes."]}}